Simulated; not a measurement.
{"formula": "La2ZnO4", "space_group": "C2/m", "property": "band gap under pressure", "method": {"name": "r²SCAN, from cells of slightly less and more volume with the shape and atoms relaxed, at 0 K", "program": "dft", "known_error": "In our tests of r²SCAN on nine mostly stiff crystals without moments, the gap's dE/d ln V was on average 1.0 eV from the measured one and its dE/dP 7 meV per GPa, though a soft crystal's error per GPa can be many times that."}, "notes": ["The remaining notes are on the crystal's structure and ground state.", "The gap in r²SCAN is typically 20 to 30% too narrow, by our tests."], "caution": "Some of these results are doubtful; see the notes after them.", "structure": {"cell": {"a": 13.957, "b": 3.816, "c": 10.078, "beta": 118.47}, "sites": [["La", "4i", 0.1161, 0, 0.4512], ["La", "4i", 0.3482, 0, 0.1868], ["Zn", "4i", 0.341, 0, 0.7846], ["O", "4i", 0.0756, 0, 0.6561], ["O", "4i", 0.2588, 0, 0.3637], ["O", "4i", 0.2907, 0, 0.9221], ["O", "4i", 0.4447, 0, 0.7211]], "relaxed_in": "r²SCAN", "starting_structure": "a guess, made by putting other elements into another crystal's structure, and relaxing or resizing it with learned potentials"}, "values": {"gap_slope_with_pressure_meV_per_GPa": null, "gap_slope_with_log_volume_eV": null, "least_direct_gap_slope_with_log_volume_eV": -2.79, "hydrostatic_bulk_modulus_GPa": 101}, "ground_state": {"method": "r²SCAN", "program": "dft", "energy_above_hull_meV_per_atom": 47, "band_gap_eV": 3.57, "magnetic_order": "none"}, "notes_on_the_results": {"notes": ["With 2% less and more volume (steps of 0.02 in ln V), and the shape and atoms relaxed, the pressure changes by +2.12 and −1.93 GPa, which is a bulk modulus of 101 GPa. Each 1% of volume changes a by 0.24%, b by 0.50% and c by 0.10%, and the angles too.", "The r²SCAN gap changes by +47 meV when squeezed and by −56 meV when stretched. Those make no single slope, as the top of the valence bands moves to another k-point when squeezed. The squeezed side alone gives a dE/d ln V of −2.37 eV and the stretched side −2.79, and neither counts as a result.", "The least direct gap changes by +55 meV when squeezed and by −57 meV when stretched, so its dE/d ln V is −2.79 eV and its dE/dP is 27.6 meV per GPa.", "Its elastic constants didn't settle whether the structure is mechanically stable, and these results are for it with its symmetry kept.", "The remaining notes are on the crystal's structure and ground state.", "Another structure of this formula, one from the Materials Project in space group Pnma, lies 10 meV per atom below the crystal."]}, "run_times": {"this_property": ["r²SCAN relaxation in a fixed cell, 7 runs (14 atoms, 200 k-points): from 10 s (1 step) to 32 s (6 steps) on 16 vCPUs (AMD EPYC), summing to 2.5 min.", "r²SCAN single point with band energies, 2 runs (14 atoms, 48 k-points, bands at 62 k-points): 7 to 8 s each on 16 vCPUs (AMD EPYC).", "r²SCAN single point with band energies (14 atoms, 48 k-points, bands at 35 k-points): 17 s on 4 vCPUs (AMD EPYC).", "Together these used 46 vCPU-minutes."]}}